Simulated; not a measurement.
{"formula": "La4CSb2", "space_group": "I4/mmm", "property": "Mössbauer parameters", "of": {"nucleus": "121Sb"}, "method": {"name": "r²SCAN+rVV10", "program": "dft", "known_error": "In our tests its isomer shifts missed 16 measured ones by 0.5 mm/s on average, and its quadrupole couplings missed 83 measured ones of various elements, three of them Sb's, by 10% in the median."}, "notes": ["The parameters are for atoms at rest. Velocities are for the γ ray of 37.13 keV. The coupling is eQVzz, for the ground level's tabulated quadrupole moment Q of −543 mb (Stone, IAEA, INDC(NDS)-0833, 2021).", "The isomer shift is against InSb, from the density at the nucleus by a straight line that is fitted to the measured shifts of 16 sites. In our tests that line put InSb itself at +0.47 mm/s, and not at zero. How well it ranks similar crystals hasn't been tested.", "Spin–orbit coupling is left out, which can move the gradients at and beside Sb. In our tests it moved some heavy elements' by next to nothing, and Bi's in Bi₂Se₃ by over half."], "structure": {"cell": {"a": 5.092, "c": 16.538}, "sites": [["La", "4c", 0, 0.5, 0], ["La", "4e", 0, 0, 0.1601], ["C", "2a", 0, 0, 0], ["Sb", "4e", 0, 0, 0.3605]], "relaxed_in": "r²SCAN+rVV10", "starting_structure": "a calculated one from the Alexandria database"}, "values": {"sites": {"Sb": {"isomer_shift_mm_per_s": 1.36, "quadrupole_coupling_mm_per_s": 3.87, "Vzz_1e21_V_per_m2": -8.82, "asymmetry": 0, "Vzz_axis": "along c (towards a neighbouring La)"}}}, "ground_state": {"method": "r²SCAN+rVV10", "program": "dft", "energy_above_hull_meV_per_atom": 76, "magnetic_order": "none"}, "notes_on_the_results": {"notes": ["By Löwdin's projections, Sb's valence shell holds 1.56 s and 3.92 p electrons, of which the p orbital along the axis of Vzz holds 1.33 electrons, and the two across it 1.29 each on average. These counts move charge from anions to cations, so they compare only between sites with like neighbours, and to about 0.03 electron. In our tests an imbalance of under 0.2 electron followed the gradient poorly. In a few test crystals an s electron was worth about −19 mm/s of shift, and a p electron +1."]}, "run_times": {"this_property": ["r²SCAN+rVV10 single point with electric field gradients, 2 runs (7 atoms): 9 s (972 k-points) and 14 s (1,944 k-points) on 16 vCPUs (AMD EPYC).", "r²SCAN+rVV10 single point (7 atoms, 392 k-points): 21 s on 4 vCPUs (AMD EPYC).", "Together these used 7.5 vCPU-minutes."]}}